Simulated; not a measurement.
{"material": "amorphous Ge₃₀Sb₁₆Te₄₈Se₆", "nominal_atomic_percent": {"Ge": 30.0, "Sb": 16.0, "Se": 6.0, "Te": 48.0}, "how_its_cells_were_made": "A learned potential (a NEP) cooled 6 melts of about 100 atoms (starting temperature 1200 K) at 0.7 to 6.3 K/ps, under 0.3 GPa, and another, PET-MAD, annealed them. VASP, in r²SCAN+rVV10 without spin, then relaxed each glass's atoms and volume at 0 K. The melts were cooled under a load, which was chosen to bring six trial glasses near their measured densities. So fast a quench leaves more disorder than a real glass has, and the composition may really crystallise or unmix.", "cell": "Number 2 of 6. One cell's values scatter about the glass's.", "atoms_in_the_cell": {"Ge": 30, "Sb": 16, "Se": 6, "Te": 48}, "structure": {"method": "A learned potential's quench, last relaxed in r²SCAN+rVV10 by our DFT code.", "cubic_cell_side_angstrom": 14.772, "positions_angstrom": {"Ge": [[6.61, 3.49, 11.17], [6.09, 12.65, 0.68], [5.73, 0.25, 14.76], [6.33, 3.87, 8.73], [14.16, 0.45, 0.58], [14.21, 10.69, 4.11], [6.93, 7.78, 12.14], [5.26, 10.86, 2.27], [5.23, 13.79, 10.15], [3.25, 11.99, 13.54], [11.12, 12.16, 0.2], [4.92, 7.68, 9.42], [3.75, 9.4, 7.97], [10.1, 10.42, 11.19], [7.0, 0.15, 3.93], [11.14, 8.55, 5.0], [12.41, 13.3, 11.21], [7.28, 11.58, 13.55], [7.86, 5.06, 4.98], [0.97, 11.37, 9.27], [13.56, 4.81, 11.35], [5.07, 0.4, 12.37], [2.2, 9.17, 1.12], [13.67, 14.22, 4.71], [12.32, 11.52, 7.06], [12.87, 6.48, 7.91], [6.73, 2.36, 2.51], [9.13, 4.86, 1.44], [14.41, 7.32, 2.25], [0.82, 4.02, 8.25]], "Sb": [[7.64, 10.62, 3.48], [13.51, 3.61, 3.97], [13.85, 9.88, 12.68], [4.78, 5.97, 2.91], [8.9, 7.02, 7.54], [1.5, 2.93, 4.63], [11.16, 2.27, 14.51], [3.16, 11.13, 3.97], [8.41, 0.67, 8.22], [7.94, 9.06, 14.3], [10.17, 4.42, 10.73], [10.58, 8.72, 2.34], [2.01, 5.29, 10.29], [13.85, 0.3, 8.33], [6.91, 11.76, 6.05], [3.15, 3.17, 0.33]], "Se": [[11.79, 5.08, 12.86], [14.72, 13.95, 10.49], [7.84, 1.2, 0.48], [12.53, 10.68, 10.48], [13.43, 8.79, 5.53], [4.56, 2.81, 12.14]], "Te": [[12.9, 3.82, 8.87], [9.52, 12.81, 12.77], [0.8, 3.38, 12.04], [5.5, 4.72, 0.46], [4.95, 13.65, 5.0], [4.77, 8.86, 0.65], [1.59, 11.73, 1.49], [4.41, 7.12, 11.97], [11.57, 6.16, 1.77], [0.77, 14.71, 3.0], [8.8, 4.08, 7.9], [1.95, 4.76, 2.37], [9.77, 9.96, 6.76], [14.59, 7.07, 10.53], [10.83, 7.26, 9.63], [10.94, 6.01, 5.74], [7.66, 13.04, 9.43], [13.6, 3.14, 1.06], [5.18, 9.25, 5.77], [12.18, 1.53, 5.28], [5.69, 1.52, 7.83], [11.22, 13.59, 8.45], [7.3, 8.77, 9.73], [12.71, 1.32, 12.42], [2.57, 14.49, 12.87], [13.19, 9.71, 1.76], [8.9, 14.21, 5.62], [1.26, 8.95, 7.71], [11.56, 14.68, 1.4], [5.34, 3.84, 4.75], [1.76, 1.71, 7.77], [5.38, 11.47, 11.69], [1.01, 5.42, 6.06], [0.89, 7.39, 14.56], [1.76, 10.28, 11.74], [8.02, 5.36, 12.47], [8.21, 13.13, 2.22], [10.55, 8.83, 13.35], [4.85, 5.71, 7.64], [7.73, 6.84, 2.78], [9.24, 3.14, 3.6], [13.55, 12.5, 13.73], [1.97, 8.45, 3.66], [3.57, 11.93, 8.49], [11.9, 12.27, 4.36], [4.01, 0.96, 1.91], [0.23, 13.04, 6.67], [8.56, 1.84, 11.42]]}}, "density": {"method": "The volume that VASP's r²SCAN+rVV10 gave after the learned potential's quench.", "known_error": "It was about 4% under the measured density in 32 chalcogenide glasses and films.", "g_per_cm3": 5.53}, "thermal_conductivity": {"method": "Calculated by the harmonic theory of Allen and Feldman, in r²SCAN+rVV10 without spin, by our plane-wave PAW DFT code. That relaxed the cell's atoms again at its volume, to 0.003 eV/Å, and found its force constants by perturbation theory, at 300 eV and Γ. They were interpolated to 4×4×4 wavevectors. The long-ranged forces of the Born charges are left out in this cell, where the filled and empty levels at that k-point, which may be a defect's, lie within 0.5 eV, and the levels there are smeared by 0.05 eV. A mode's diffusivity sums its couplings to the others by the heat flux, and we gave that sum's delta function a Gaussian's standard deviation of 0.31 meV, which is four spacings of the lower half of the modes. The modes have Bose–Einstein statistics, and the structure is frozen at every temperature. Anharmonicity, the long free paths of sound waves, any electrons' heat and a film's interfaces are left out.", "known_error": "It usually reads low, and it failed its check on changes. For about 35 chalcogenide glasses and films at room temperature, it gave a median of about 0.75 of the measured value, and 0.6 to 1.15 for eight in ten. Most bulk selenides read about 0.7, as did Ge₂Sb₂Te₅, the best-measured film, while one laboratory's films and two Te-rich glasses mostly read high. It followed the changes among bulk Ge–Ga–Se glasses, but among like tellurides it did worse than assuming none. Other temperatures are unchecked, and many such glasses soften or crystallise below 600 K.", "at_300_k_w_per_m_k": 0.143, "along_x_y_and_z_at_300_k_w_per_m_k": [0.141, 0.142, 0.148], "by_temperature_w_per_m_k": {"100 K": 0.134, "150 K": 0.14, "200 K": 0.142, "250 K": 0.143, "300 K": 0.143, "400 K": 0.144, "500 K": 0.144, "600 K": 0.144}}, "notes_on_the_results": {"remarks": ["5 of the 6 melts showed Bragg peaks at first, and ended amorphous only when cooled again, faster."]}, "run_times": ["r²SCAN+rVV10 relaxation, perturbation theory and Allen–Feldman sums in our DFT code (100 atoms): 2,411 s on 16 vCPUs (AMD EPYC)."]}